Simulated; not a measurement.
{"formula": "C18H32N8O2", "space_group": "P-1", "property": "band gap", "method": {"name": "HSE06, without phonons or spin–orbit coupling, but for the values that name the coupling", "program": "dft", "known_error": ""}, "notes": ["Coordinates of k are in the reciprocal axes of the conventional cell."], "structure": {"cell": {"a": 7.487, "b": 8.26, "c": 8.736, "alpha": 101.66, "beta": 102.62, "gamma": 101.91}, "sites": [["C", "2i", 0.0212, 0.1601, 0.2071], ["C", "2i", 0.0947, 0.0165, 0.2595], ["C", "2i", 0.1744, 0.2948, 0.18], ["C", "2i", 0.2251, 0.857, 0.6297], ["C", "2i", 0.2737, 0.7464, 0.4915], ["C", "2i", 0.3426, 0.4989, 0.8824], ["C", "2i", 0.3781, 0.6229, 0.0395], ["C", "2i", 0.3918, 0.9277, 0.7796], ["C", "2i", 0.4512, 0.3848, 0.8452], ["H", "2i", 0.0169, 0.0834, 0.7268], ["H", "2i", 0.0524, 0.2934, 0.4436], ["H", "2i", 0.0952, 0.889, 0.9037], ["H", "2i", 0.0952, 0.6456, 0.6987], ["H", "2i", 0.1178, 0.3976, 0.1448], ["H", "2i", 0.1572, 0.9554, 0.1697], ["H", "2i", 0.1534, 0.6946, 0.3836], ["H", "2i", 0.1793, 0.9627, 0.5907], ["H", "2i", 0.2054, 0.0673, 0.3748], ["H", "2i", 0.2285, 0.2362, 0.0822], ["H", "2i", 0.2932, 0.3494, 0.2896], ["H", "2i", 0.3214, 0.6402, 0.5284], ["H", "2i", 0.3592, 0.0081, 0.8797], ["H", "2i", 0.3893, 0.8218, 0.4577], ["H", "2i", 0.4398, 0.8239, 0.8212], ["H", "2i", 0.5077, 1.008, 0.7505], ["O", "2i", 0.2762, 0.7174, 0.0674], ["N", "2i", 0.0574, 0.7514, 0.6655], ["N", "2i", 0.2019, 0.4745, 0.749], ["N", "2i", 0.2236, 0.3503, 0.6353], ["N", "2i", 0.3723, 0.2934, 0.6899]], "relaxed_in": "r²SCAN+rVV10", "starting_structure": "a measured one from the Crystallography Open Database"}, "values": {"band_gap_eV": 3.63, "gap_type": "indirect, but nearly direct", "valence_top_at": "zone-boundary point k = (0.5, 0, −0.5)", "conduction_bottom_at": "zone-boundary point k = (0, 0.5, −0.5)", "least_direct_gap_eV": 3.65, "least_direct_gap_at": "zone-boundary point k = (0, 0, 0.5)", "band_gap_with_spin_orbit_eV": 3.63}, "ground_state": {"method": "r²SCAN+rVV10", "program": "dft", "energy_above_hull_meV_per_atom": 167, "band_gap_eV": 2.69, "magnetic_order": "none"}, "notes_on_the_results": {"notes": ["Spin–orbit coupling doesn't change the gap in r²SCAN on this structure, and so is taken not to change HSE06's."]}, "run_times": {"this_property": ["HSE06 single point with band energies (60 atoms, 3×3×3 k-mesh, bands at 7 k-points): 30 s on 32 vCPUs (Intel Xeon).", "r²SCAN single point, 2 runs (60 atoms): 10 s (3×3×3 k-mesh) and 19 s (96 k-points) on 16 vCPUs (Intel Xeon).", "r²SCAN single point with band energies, 2 runs (60 atoms, 3×3×3 k-mesh): 14 s (bands at 24 k-points) and 52 s (bands at 92 k-points) on 16 vCPUs (Intel Xeon).", "r²SCAN+SOC single point with band energies (60 atoms, 3×3×3 k-mesh, with a search for the band edges over many further k-points): 67 s on 16 vCPUs (Intel Xeon).", "Together these used 59 vCPU-minutes.", "Of these, the runs added for a study of the band edges with spin–orbit coupling (methods run: r²SCAN, r²SCAN+SOC) used 43 vCPU-minutes.", "A calculation may also rest on runs that weren't added for it."]}}